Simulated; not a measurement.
{"formula": "Rb2Pt(CN)4", "space_group": "Imma", "property": "point defect", "of": {"defect": "Er on Pt's site"}, "method": {"name": "r²SCAN supercell at one k-point, searched from several starting structures in PBEsol, corrected for its size, and set against HSE06's band edges, with the 4f electrons of Er held in the core, as many as Er³⁺ has", "program": "VASP 6.6.1, with our DFT code for the band edges and the permittivity, and pydefect 0.10.1 for the correction", "known_error": "This sort of defect wasn't checked systematically, but donors' levels deeper than 0.1 eV were 0.4 eV from measured ones on average, and anion vacancies' 0.6 eV; any level at which the 4f shell of Er gains or loses an electron is missing, and so is any charge that needs one; formation energies were 0.5 eV off for Schottky and Frenkel pairs, nearly all in halides, and a like calculation of neutral oxygen vacancies was 0.8 eV off."}, "notes": ["Charges from +1 to −1 were calculated, in a supercell of 66 atoms whose images lie 11.2 Å apart. There, at one mean-value k-point, away from Γ, VASP relaxed nine defect structures with PBEsol, and then, with r²SCAN, the best at each charge that the defect held. A relaxation stops, often at its first step in the second functional, once it is predicted to gain under 4 meV more in the first or 8 meV in the second, and that gain is counted. One that runs out of steps may have up to 50 meV left. The size correction (after Kumagai and Oba) uses a static permittivity of 4.6 to 5.6 by axis.", "Only the nearest neighbours are listed, so longer bonds may be left out. In such a compound of Pt, HSE06's gap may be too wide as well as too narrow, and the levels' depths err with it. The edges' error also passes into the formation energies of charged states, and of those with a shallow or localised carrier.", "The remaining notes are on the crystal's structure and ground state.", "The gap in r²SCAN is typically 20 to 30% too narrow, by our tests.", "With spin–orbit coupling a gap in r²SCAN is usually too narrow, so it needn't be nearer the real one than the gap without."], "caution": "Some of these results are doubtful; see the notes after them.", "values": {"host_band_gap_eV": 3.48, "stable_charges": [1, 0], "further_charges_may_be_stable": true, "transition_levels": [{"charges": "+1/0", "above_valence_band_eV": null, "below_conduction_band_eV": null}], "formation_energy_with_fermi_level_at_valence_band_top_eV": {"+1": 2.22, "0": null}, "formation_energy_with_fermi_level_in_mid_gap_eV": 3.96, "growth_for_these_energies": {"chemical_potentials_from_elements_at_0_K_eV": {"Er": -4.99, "Pt": 0.0}, "in_equilibrium_with": ["elemental C", "elemental Pt", "solid Rb₂CN₂ from the Materials Project", "solid Er₂(CN₂)₃ (structure by analogy)"]}}, "structure": {"cell": {"a": 7.435, "b": 11.167, "c": 11.184}, "sites": [["Rb", "4a", 0, 0, 0], ["Rb", "4e", 0, 0.25, 0.7221], ["Pt", "4c", 0.25, 0.25, 0.25], ["C", "8g", 0.25, 0.0727, 0.25], ["C", "8i", 0.2373, 0.25, 0.0733], ["N", "8g", 0.25, 0.5315, 0.25], ["N", "8i", 0.2206, 0.25, 0.9699]], "relaxed_in": "r²SCAN", "starting_structure": "a measured one from the Crystallography Open Database"}, "ground_state": {"method": "r²SCAN", "program": "our DFT code", "energy_above_hull_meV_per_atom": 0, "magnetic_order": "none"}, "notes_on_the_results": {"notes": ["Aligned by the mean electrostatic potential, HSE06's valence-band top lies 0.56 eV below r²SCAN's, and its conduction-band bottom 0.33 eV above r²SCAN's, whose gap is 2.60 eV with the supercell's settings. These values leave out spin–orbit coupling, which narrows the ground state's gap by 0.19 eV. Unless it is said below, a deep level stays put while those edges move, so its depth changes by that edge's shift.", "The level (+1/0) isn't settled: at a charge of 0, the search for a trapped electron found only one that has at most a quarter of its orbital on any one atom, and whose depth this method can't give. Such a carrier can still be a small polaron that one atom shares with its neighbours. By r²SCAN or r²SCAN+rVV10, with the self-interaction taken out, most that we examined had over two thirds of their orbital on seven atoms. It isn't known whether the defect can turn negative.", "At a charge of +1, it has 5 C at 2.38 to 2.89 Å and 1 Pt at 2.85 Å, where Pt had 4 C at 1.98 Å, and lies 1.5 Å off the site.", "By these energies the crystal can't form from N₂ at 1000 K and 1 bar (−1.03 eV for N), so the growth that needs the least of that gas is taken, whether or not it is the best.", "The 4f electrons of Er are held in the core, so any band edge, level or trapping that they would bring is left out. At a charge of −1 the extra electrons spread widely from each of the search's usual starting structures that settled in PBEsol, whose conduction band lies too low. So three distorted starting structures were relaxed again at a k-point where that band lies 0.12 eV higher. None gave a settled structure with those electrons localised in the gap. A DX centre isn't ruled out.", "These further numbers aren't settled. A state at a charge of 0 isn't counted, since a carrier might trap itself more deeply. If it is counted, then by r²SCAN's own states, at +1 and 0, (+1/0) lies 0.52 eV below the conduction-band bottom. A carrier in a wide orbital is counted from its band edge there, and moves with it from r²SCAN to HSE06. The energy of an electron in a wide orbital depends on the cell. At its one k-point, the perfect crystal's lowest empty level lies 0.27 eV above the conduction-band bottom. At a charge of 0 the search for a trapped electron found one that is bound by 1.32 eV, but only 25% of it lies on its leading atom. The distortion that traps the electron costs 0.75 eV, so that its light would peak at 1.41 eV.", "These numbers aren't settled, and are only for information. With the Fermi level at the valence-band top, the formation energy came out at 5.45 eV or less at a charge of 0. A bound isn't a run's energy, but that of the next charge with a weakly bound carrier added."]}, "run_times": {"this_property": ["Our DFT code, HSE06 single point with band energies (22 atoms, 3×3×3 k-mesh, bands at 1 k-point): 1.8 min on 16 vCPUs (AMD EPYC).", "Our DFT code, r²SCAN single point with band energies (22 atoms, 45 k-points, bands at 4 k-points): 14 s on 4 vCPUs (AMD EPYC).", "Our DFT code, r²SCAN DFPT Γ-point phonons, permittivity and Born charges with their ground state (22 atoms, 32 k-points, further k-points of its own for the field's response): 7 s on one H100 GPU.", "pydefect, finite-size charge corrections, 12 runs: 2 to 3 s each on 4 vCPUs (AMD EPYC), summing to 26 s.", "Its runs, timed or not, include those on the perfect crystal, and any on an element, but not those behind its hull of competing phases."]}}